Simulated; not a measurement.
{"subject": "Segregation of Sc to the coincidence interface of Al(111) with Ti-terminated TiN(111)", "series": ["Guests at the coincidence interface of Al(111) with Ti-terminated TiN(111), in which the guest changes", "Sc at the interfaces of Al (fcc), in which the other material or the faces that meet changes"], "method": "Plane-wave PAW r²SCAN, at a cutoff of 510 eV, with no spin–orbit coupling, zero-point energy or entropy. The periodic cell has 161 sites and one guest for every 0.90 nm² of the interface, 10.2 Å from its images. Its size is fixed, and its second interface, whose atoms are held, is 13.9 Å away across the Al. The learned potential PET-MAD proposed forms at the interface from 24 starts. r²SCAN relaxed 7 of those forms, mostly the likeliest to be lowest. The perfect crystal, in a cell of 256 sites, was searched likewise. The starts had the guest both on sites and in holes, and an atom that it replaces goes to the perfect crystal. A guest beside a vacancy wasn't tried, and a large one may lie lower there. Nor was it tried on the sites of the TiN or inside that, where it may lie lower. Relaxations ran to 0.015 eV/Å, looser than the program's default, on 4 k-points with a Gaussian smearing of 0.25 eV. Each energy is a single point on 28 k-points, at a smearing of 0.15 eV, with a search for lower electronic states, extrapolated to no smearing. In those the program solves a few k-points and interpolates to the rest, which isn't its default, and the search's trials take a coarser mesh. The other cells' meshes are about as dense. The other methods are such single points on r²SCAN's lowest structures, scaled to their own volume of Al: PBEsol (480 eV, lengths × 1.0048) and RPBE (480 eV, lengths × 1.0177). Neighbours are an element's atoms up to 1.25 times as far as its nearest. A Bader charge is left out where the program warned that the basins are ill-defined. A segregation energy is a form's energy less that of the guest's lowest form in the perfect crystal, so a negative one means that the interface binds it. Whether the guest would dissolve or precipitate isn't tested.", "known_errors": "In our tests on 6 cases at interfaces, twice the area moved the lowest segregation energy by 0.04 eV on average (8% of the mean size, and at most 0.11 eV), and the change in the work of separation by 0.07 eV on average (8% of the mean size, and at most 0.18 eV). Harder searches on other potentials found a form over 0.05 eV lower, in the bulk or at the interface, in none of 20 random cases, and on the faces in 4 of 20. None of those tests had a compound wire or SiO2. ", "lab_check": "Too few measurements could be compared to pass or fail our segregation energies at interfaces. Against the only one, a loosely measured enthalpy at Al's interface with Al₂O₃, r²SCAN bound the guest too weakly, by 57% of the measured size.", "clean_interface": {"method": "r²SCAN", "surface_cells_of_wire_and_partner": [13, 12], "angle_between_their_shortest_lattice_vectors_deg": 16.1, "wire_strain_percent": 0, "partner_principal_strains_percent": [-1.7, -1.7], "wire_thickness_A": 13.9, "partner_thickness_A": 9.6, "wire_atoms_in_a_full_layer": 13, "wire_atoms_added_at_the_interface": -1, "wires_outer_layers": [{"atoms": 12, "spacing_from_the_partners_first_layer_A": 2.22}], "pairs_across_the_interface": {"Al-N": {"shortest_A": 3.73}, "Al-Ti": {"shortest_A": 2.75, "within_3.37_A": {"pairs_per_nm2": 40.1, "mean_A": 2.79}}}, "parted_face": "The faces keep the interface's own arrangement or number of atoms, so they aren't both perfect.", "work_of_adhesion_against_a_perfect_face_J_m2": 3.71, "work_of_parting_one_layer_within_the_wire_J_m2": 1.79, "found_by": "learned potentials' searches over translations and the number of the wire's atoms, with the lowest forms relaxed in r²SCAN. The orientation and termination were chosen, and the interface was kept sharp."}, "in_the_perfect_crystal": [{"form": "in place of Al", "r²SCAN": {"site_without_the_guest": {"neighbours": "12 Al at a mean 2.82 Å", "Voronoi_volume_A3": 15.9}, "guest_to_neighbours_A": {"Al": [2.86, 2.86, 2.86, 2.86, 2.86, 2.86, 2.86, 2.86, 2.86, 2.86, 2.87, 2.87]}, "guest_Voronoi_volume_A3": 16.6, "largest_move_of_the_host_A": 0.04, "guest_Bader_charge_e": 1.25, "guest_Hirshfeld_moment_muB": 0.0}, "PBEsol": {"guest_Hirshfeld_moment_muB": 0.0}, "RPBE": {"guest_Hirshfeld_moment_muB": 0.0}}], "at_the_interface": [{"form": "in place of Al, 3.5 Å from the plane", "such_places_per_nm2": 3.34, "r²SCAN": {"site_without_the_guest": {"neighbours": "12 Al at a mean 2.86 Å", "Voronoi_volume_A3": 16.5}, "guest_to_neighbours_A": {"Al": [2.8, 2.84, 2.85, 2.87, 2.88, 2.88, 2.88, 2.89, 2.9, 2.92, 2.95, 3.0]}, "guest_Voronoi_volume_A3": 17.0, "largest_move_of_the_host_A": 0.19, "guest_Bader_charge_e": 1.25, "guest_Hirshfeld_moment_muB": 0.0, "segregation_energy_eV": -0.32}, "PBEsol": {"guest_Hirshfeld_moment_muB": 0.0}, "RPBE": {"guest_Hirshfeld_moment_muB": 0.0}}, {"form": "in place of Al, 3.5 Å from the plane", "such_places_per_nm2": 3.34, "r²SCAN": {"site_without_the_guest": {"neighbours": "11 Al at a mean 2.82 Å", "Voronoi_volume_A3": 16.5}, "guest_to_neighbours_A": {"Al": [2.82, 2.82, 2.85, 2.86, 2.87, 2.88, 2.88, 2.9, 2.92, 2.93, 2.95, 3.29, 3.46]}, "guest_Voronoi_volume_A3": 17.3, "largest_move_of_the_host_A": 0.19, "guest_Bader_charge_e": 1.26, "guest_Hirshfeld_moment_muB": 0.0, "segregation_energy_eV": -0.2}}, {"form": "in place of Al, 3.5 Å from the plane (the tightest site)", "such_places_per_nm2": 1.11, "r²SCAN": {"site_without_the_guest": {"neighbours": "12 Al at a mean 2.85 Å", "Voronoi_volume_A3": 16.3}, "guest_to_neighbours_A": {"Al": [2.86, 2.86, 2.86, 2.88, 2.88, 2.88, 2.88, 2.89, 2.89, 2.94, 2.94, 2.94]}, "guest_Voronoi_volume_A3": 17.1, "largest_move_of_the_host_A": 0.08, "guest_Bader_charge_e": 1.26, "guest_Hirshfeld_moment_muB": 0.0, "segregation_energy_eV": -0.09}}, {"form": "in place of Al, 3.5 Å from the plane", "such_places_per_nm2": 3.34, "r²SCAN": {"site_without_the_guest": {"neighbours": "11 Al at a mean 2.83 Å", "Voronoi_volume_A3": 16.5}, "guest_to_neighbours_A": {"Al": [2.76, 2.81, 2.83, 2.86, 2.89, 2.91, 2.92, 2.92, 2.92, 2.96, 2.96, 3.27]}, "guest_Voronoi_volume_A3": 17.3, "largest_move_of_the_host_A": 0.25, "guest_Bader_charge_e": 1.25, "guest_Hirshfeld_moment_muB": 0.0, "segregation_energy_eV": -0.07}}, {"form": "in place of Al, 3.6 Å from the plane", "such_places_per_nm2": 3.34, "r²SCAN": {"site_without_the_guest": {"neighbours": "10 Al at a mean 2.79 Å", "Voronoi_volume_A3": 16.5}, "guest_off_that_site_A": 0.44, "guest_to_neighbours_A": {"Al": [2.73, 2.79, 2.81, 2.83, 2.86, 2.9, 2.9, 2.93, 2.97, 2.97, 3.09, 3.2]}, "guest_Voronoi_volume_A3": 17.4, "largest_move_of_the_host_A": 0.38, "guest_Hirshfeld_moment_muB": 0.0, "segregation_energy_eV": 0.15}}, {"form": "in place of Al, 1.1 Å from the plane", "such_places_per_nm2": 3.34, "r²SCAN": {"site_without_the_guest": {"neighbours": "9 Al at a mean 2.92 Å and 3 Ti at a mean 2.81 Å", "Voronoi_volume_A3": 17.0}, "guest_to_neighbours_A": {"Al": [2.75, 2.84, 2.91, 2.93, 2.96, 2.97, 2.97, 2.98, 3.1], "Ti": [2.97, 3.02, 3.02]}, "guest_Voronoi_volume_A3": 18.0, "largest_move_of_the_host_A": 0.21, "guest_Hirshfeld_moment_muB": 0.0, "segregation_energy_eV": 0.5}}, {"form": "in place of Al, 1.1 Å from the plane (the roomiest site)", "such_places_per_nm2": 3.34, "r²SCAN": {"site_without_the_guest": {"neighbours": "7 Al at a mean 2.89 Å and 3 Ti at a mean 2.78 Å", "Voronoi_volume_A3": 17.5}, "guest_off_that_site_A": 0.34, "guest_to_neighbours_A": {"Al": [2.67, 2.9, 2.97, 2.99, 3.03, 3.05, 3.06, 3.1, 3.29, 3.3], "Ti": [3.02, 3.06, 3.11]}, "guest_Voronoi_volume_A3": 19.1, "largest_move_of_the_host_A": 0.38, "guest_Hirshfeld_moment_muB": 0.0, "segregation_energy_eV": 0.56}}], "lowest_form": {"segregation_energy_eV": {"r²SCAN": -0.32, "PBEsol": -0.29, "RPBE": -0.27}, "agreement": "The methods agree on the sign. In r²SCAN, PBEsol and RPBE the interface binds the guest. They span 0.05 eV, or 16% of the largest."}, "cohesion": {"method": "The cell is parted between its two materials by 13 Å of vacuum, with a dipole correction, and relaxed. The change in the work of separation is the guest's energy on the faces less that in its lowest form at the interface (Rice and Wang's measure), so a positive one strengthens it and a negative one embrittles it. This is ideal brittle parting, with no plasticity, and it matters only as far as the guest gathers there. r²SCAN relaxed 6 of the potential's forms on the faces. The two materials stay joined at the cell's second interface.", "lab_check": "This sort missed its lab check, of the sign of a guest's effect on adhesion. With the guest in the lowest form that counted on either face, r²SCAN (in some cases r²SCAN+rVV10) had the right sign in 12 of 13 cases where it lowers a measured adhesion, and in 6 of 11 where it raises one (3 of 11 before we found values on oxides' faces unsound, and stopped counting them). With the guest kept on the wire's face those were 9 of 13 and 9 of 11. Most of the measurements are loose, and a bare face can be far more reactive than a real one.", "doubts": ["Some of these results are doubtful; see the notes after them."], "with_the_guest_on_the_face_of_the_wire": {"form": "added, 0.2 Å beyond the outermost plane of the face of Al", "r²SCAN": {"guest_to_neighbours_A": {"Al": [2.87, 2.87, 2.87, 2.87, 2.88, 2.88, 2.96, 2.96, 2.97]}, "largest_move_of_the_host_A": 0.1, "guest_Bader_charge_e": 1.31, "guest_Hirshfeld_moment_muB": 0.0, "change_in_work_function_eV": -0.15, "segregation_energy_eV": -0.79}, "PBEsol": {"guest_Hirshfeld_moment_muB": 0.0}, "RPBE": {"guest_Hirshfeld_moment_muB": 0.0}, "change_in_work_of_separation_eV_per_guest": {"r²SCAN": -0.48, "PBEsol": -0.35, "RPBE": -0.33}, "at_this_coverage": {"r²SCAN": {"J_m2": -0.09, "percent_of_the_clean_work": -2.1}}, "agreement": "The methods agree on the sign. In r²SCAN, PBEsol and RPBE it lowers the work of separation of the interface. They span 0.15 eV, or 31% of the largest."}, "with_the_guest_on_the_face_of_the_other_material": {"form": "added, 2.2 Å beyond the outermost plane of the face of TiN", "r²SCAN": {"guest_to_neighbours_A": {"Ti": [2.75, 2.76, 3.08], "N": [3.66, 3.94, 3.94]}, "largest_move_of_the_host_A": 0.06, "guest_Bader_charge_e": 0.4, "guest_Hirshfeld_moment_muB": 0.64, "change_in_work_function_eV": -1.27, "segregation_energy_eV": 0.97}, "PBEsol": {"guest_Hirshfeld_moment_muB": 0.14}, "RPBE": {"guest_Hirshfeld_moment_muB": 0.37}, "change_in_work_of_separation_eV_per_guest": {"r²SCAN": 1.29, "PBEsol": 1.4, "RPBE": 1.29}, "at_this_coverage": {"r²SCAN": {"J_m2": 0.23, "percent_of_the_clean_work": 5.6}}, "agreement": "The methods agree on the sign. In r²SCAN, PBEsol and RPBE it raises the work of this parting, which isn't the easiest. They span 0.11 eV, or 8% of the largest."}, "notes_on_the_results": {"doubts": ["Relaxed again without the guest, the host of the form on the Al ends in another form, 1.64 eV below the clean parted cell in r²SCAN. The guest's energies there count from that host. If it takes that form only once the guest has gone, they're too high by as much.", "In r²SCAN, PBEsol and RPBE, on the faces, the cell without the guest is magnetic, and the guest can change its moments.", "The clean Al parts more easily within itself, so this isn't where the joint would break, and its own atoms may also gain by staying on the other face.", "So its faces are metastable, and the value of a guest that disturbs them is unsure by up to about 1.6 eV."]}}, "structure": {"about": "The lowest form at the interface, relaxed in r²SCAN, in Å, from the guest outwards. The interface is normal to z.", "cell": [[9.887, 2.446, 0.0], [-7.062, 7.339, 0.0], [0.0, 0.0, 23.501]], "atoms": "Sc 0.00 0.00 0.00; Al -1.39 2.43 -0.07; Al 1.17 -1.04 2.37; Al -1.37 0.76 -2.38; Al -2.87 -0.07 -0.07; Al 1.48 0.76 -2.35; Al -1.42 -2.50 -0.16; Al 1.52 2.45 -0.01; Al 2.89 -0.11 -0.01; Al 1.46 -2.50 -0.02; Al 0.07 -1.69 -2.38; Al -1.75 -0.21 2.37; Al 0.28 1.87 2.34; Al 0.07 3.17 -2.38; Al -0.99 -3.06 2.38; Al -2.78 -1.69 -2.42; Al 2.87 -1.71 -2.38; Al 3.22 1.15 2.36; Al -2.54 2.73 2.37; Ti -0.10 0.24 4.57; Al -4.22 2.39 -0.02; Al -2.78 3.18 -2.41; Al 1.77 -3.88 2.37; Al -4.20 0.74 -2.39; Al 3.93 -1.72 2.38; Al 2.89 3.20 -2.37; Al 0.08 1.53 -4.68; Al -1.34 -0.90 -4.67; Al 4.27 0.74 -2.40; Al -1.34 -4.14 -2.43; Al 1.49 -0.91 -4.69; Al -3.82 -2.17 2.40; Al 1.48 -4.15 -2.38; Al 4.31 -2.56 -0.12; Al -4.53 0.68 2.36; Ti 0.61 -2.61 4.59; Ti 2.73 -0.55 4.58; Ti -2.22 -1.79 4.59; Ti 2.00 2.29 4.57; Ti -2.92 1.06 4.58; Ti -0.82 3.09 4.58; Al -5.61 -0.07 -0.05; Al 5.66 -0.10 -0.18; Al -2.75 1.53 -4.72; Al 2.88 1.53 -4.69; Al 0.09 -3.34 -4.70; N -0.57 -1.39 5.75; N 1.54 0.66 5.75; N -1.28 1.47 5.75; Al -1.33 3.96 -4.70; Al 1.50 3.97 -4.68; Al -4.19 -0.91 -4.70; Al -2.75 -3.35 -4.68; Al 4.29 -0.92 -4.69; Al 5.69 -1.71 -2.44; Al 2.90 -3.36 -4.72; N 2.25 -2.19 5.75; Ti 3.42 -3.41 4.59; N -3.40 -0.57 5.75; Ti -1.52 -4.65 4.59; N 0.83 3.51 5.75; Ti -5.05 -0.97 4.59; Al 0.09 -0.10 -6.99; Ti 1.07 -0.97 6.96; N 0.13 -4.24 5.75; Ti -1.75 -0.16 6.96; N -2.70 -3.42 5.75; Ti 0.36 1.88 6.96; N 4.37 -0.15 5.75; Ti 5.55 -1.38 4.59; Al -7.00 2.44 -0.08; N -4.11 2.29 5.74; Al -5.58 1.53 -4.70; Al -1.28 2.33 -7.01; Al -1.34 -2.52 -6.94; Al -2.75 -0.12 -6.99; Al 1.54 2.32 -6.99; Al 7.14 -2.48 -0.19; Al 6.67 -2.62 2.39; Al 2.89 -0.14 -7.00; Ti -5.76 1.87 4.59; Al 1.48 -2.54 -7.02; Ti -1.05 -3.02 6.97; Ti 3.19 1.07 6.96; Ti -2.46 2.70 6.96; Al -7.45 1.45 2.38; Ti 1.77 -3.83 6.96; Ti 3.89 -1.78 6.96; N 5.07 -3.01 5.75; N -0.11 0.25 8.23; Ti -3.87 -2.20 6.97; Ti -4.58 0.66 6.96; Al -4.14 2.32 -7.00; N -6.23 0.25 5.75; Al 4.34 -2.58 -7.00; N 0.60 -2.61 8.23; N 2.72 -0.56 8.23; N -2.22 -1.79 8.23; N 2.00 2.29 8.23; N -2.93 1.06 8.22; N -0.82 3.10 8.23; Al -5.57 -0.15 -7.00; Al 5.71 -0.16 -6.94; Al -0.14 -1.53 -9.34; Al -1.38 0.81 -9.34; Al 1.53 0.66 -9.37; N 3.42 -3.42 8.22; N -1.53 -4.65 8.23; Ti -0.58 -1.39 9.50; Ti 1.54 0.66 9.50; Ti -1.29 1.47 9.49; N -5.05 -0.97 8.23; Al -3.00 -1.80 -9.19; Al 0.48 3.21 -9.34; Al 2.85 -1.94 -9.34; Ti 2.24 -2.19 9.49; N 5.54 -1.37 8.23; Ti 6.71 -2.60 6.96; Al -1.16 -3.97 -9.19; Ti -3.40 -0.57 9.50; Al -6.96 2.34 -6.98; Ti 0.81 3.51 9.50; Al -2.68 3.06 -9.32; N -5.76 1.88 8.22; Al -4.17 0.66 -9.32; Ti -7.41 1.47 6.96; Al 4.27 0.30 -9.34; Al 3.12 3.10 -9.34; Al 7.22 -2.58 -6.94; Ti 0.11 -4.24 9.50; Ti 4.37 -0.14 9.50; Ti -2.70 -3.42 9.50; Ti -4.11 2.29 9.48; N 1.07 -0.99 10.71; N -1.75 -0.15 10.71; N 0.33 1.89 10.71; Al 5.93 -2.03 -9.19; Ti 5.07 -3.00 9.50; N -1.04 -3.05 10.73; N 3.20 1.09 10.71; Al -5.50 3.15 -9.32; N -2.49 2.71 10.68; Ti -6.24 0.25 9.49; N 1.77 -3.85 10.68; N 3.88 -1.77 10.71; N -3.85 -2.17 10.73; Ti -0.08 0.23 -11.62; N -4.56 0.67 10.68; Ti 0.62 -2.66 -11.61; Ti 2.71 -0.53 -11.62; Ti -2.14 -1.78 -11.65; Ti 1.97 2.27 -11.62; Ti -0.88 3.11 -11.61; Ti -2.90 1.10 -11.65; Ti 3.37 -3.41 -11.65; Ti -1.57 -4.72 -11.65; Ti -5.02 -0.92 -11.61; N 6.67 -2.59 10.73; Ti 5.49 -1.30 -11.65; N -7.42 1.46 10.71; Ti -5.75 1.83 -11.65"}, "run_times": ["relaxations with the learned potential PET-MAD, which propose the guest's sites, 3 runs (161 to 256 atoms): 382 to 652 s each on 16 vCPUs (AMD EPYC).", "r²SCAN relaxation, 13 runs (161 to 257 atoms): 116 to 719 s each on 8 vCPUs (AMD EPYC, AMD EPYC 9755, Intel Xeon).", "r²SCAN single point, with a search for lower electronic states, in the DFT code, 2 runs (256 atoms): 211 to 291 s each on 32 vCPUs (AMD EPYC, Intel Xeon).", "PBEsol stresses of the perfect crystal, for its lattice, in the DFT code (1 atoms): 4 s on 16 vCPUs (AMD EPYC).", "PBEsol single point, with a search for lower electronic states, in the DFT code, 7 runs (161 to 256 atoms): 21 to 106 s each on one H100.", "RPBE stresses of the perfect crystal, for its lattice, in the DFT code (1 atoms): 4 s on 16 vCPUs (AMD EPYC).", "RPBE single point, with a search for lower electronic states, in the DFT code, 7 runs (161 to 256 atoms): 18 to 74 s each on one H100.", "r²SCAN single point, with a search for lower electronic states, in the DFT code, 2 runs (161 atoms): 36 to 109 s each on one H200.", "r²SCAN single point, with a search for lower electronic states, in the DFT code, 7 runs (161 atoms): 520 to 1,908 s each on 16 vCPUs (AMD EPYC, Intel Xeon).", "PBEsol single point, with a search for lower electronic states, in the DFT code (161 atoms): 537 s on 16 vCPUs (Intel Xeon).", "RPBE single point, with a search for lower electronic states, in the DFT code (161 atoms): 276 s on 16 vCPUs (Intel Xeon).", "r²SCAN relaxation, in which at least one calculation stopped for want of memory: 230 s on 8 vCPUs (AMD EPYC).", "r²SCAN relaxation (161 atoms): 27 s on one H200.", "r²SCAN relaxation, 10 runs (161 to 162 atoms): 17 to 42 s each on one H100.", "r²SCAN single point, with a search for lower electronic states, in the DFT code, 3 runs (161 to 162 atoms): 113 to 137 s each on one H100."]}